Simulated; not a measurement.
{"formula": "SrZn2Sn2", "space_group": "P2_1/m", "property": "orbital make-up of the electronic states", "method": {"name": "r²SCAN, with Löwdin's projections of the states", "program": "our DFT code", "known_error": "In our tests on 61 crystals, our DFT code and VASP agreed within 0.05 eV on a centre and 1 point on a share nine times in ten, but another choice of orbitals often changes a share by 10 to 60% of itself, and typically moves a centre by 0.1 eV, or by 0.3 for an early metal's d and 0.7 for a metal's p."}, "notes": ["Our DFT code projects the states on free atoms' orbitals, made orthogonal by Löwdin's method, and our own script averages over energy, so counts and shares are approximate.", "A shell's centre is the mean energy of the middle 80% of its filled states, over all its element's atoms, and its marks are the means around their 10% and 90% points. Its count includes its share of the bonds, so a formally empty shell has one too.", "In our tests against measurement (in arXiv:1505.05245 and arXiv:2007.11150), r²SCAN put the d states of Zn and Cd 1.6 to 3.2 eV too high.", "Energies are from the Fermi level, and states are counted down to −17 eV. A shell may have gaps between its marks, so its centre is a mean and needn't be a level. Weight in a distant band can pull a mark far out, and the centre too.", "Densities of states are of both spins, and are converged to about 5%, except beside narrow peaks and in dips. Those at the Fermi level are averaged over about 0.1 eV, so beside a steep edge they take in its tail.", "The rest of the states lies in shells that aren't named, such as most elements' outer s, or in no orbital, as between the atoms. Most metals' empty p shells aren't projected on, so their neighbours' counts and shares take in part of that weight.", "The empty d shell of Sr is projected on for the shares, and not for the counts.", "The d shell of Sr is wide enough to take in part of the neighbours' states, so its weight at the Fermi level can be too high.", "These states are calculated without spin–orbit coupling, which would split Sn 5p."], "values": {"filled_shells": {"Zn 3d": {"electrons_per_atom": 10.0, "centre_eV": -7.89, "lower_mark_eV": -8.2, "upper_mark_eV": -7.6}, "Sn 5s": {"electrons_per_atom": 1.7, "centre_eV": -7.64, "lower_mark_eV": -9.9, "upper_mark_eV": -3.1}, "Sn 5p": {"electrons_per_atom": 3.7, "centre_eV": -2.88, "lower_mark_eV": -6.6, "upper_mark_eV": -0.9}}, "states_at_the_fermi_level_per_eV_per_atom": 0.18, "mean_states_per_eV_per_atom_in_ranges_from_the_fermi_level": {"−1.5 to 0 eV": 0.31, "−0.3 to 0 eV": 0.14, "0 to 0.3 eV": 0.21, "0 to 1.5 eV": 0.35}, "shares_at_the_fermi_level_percent": {"Sn 5p": 58, "Sr 4d": 15, "Sn 5s": 8, "Zn 3d": 1, "the rest": 17}, "states_at_the_fermi_level_per_eV_per_atom_of_its_element": {"Sr 4d": 0.14, "Zn 3d": 0.006, "Sn 5s": 0.035, "Sn 5p": 0.26}}, "structure": {"cell": {"a": 4.684, "b": 4.595, "c": 11.296, "beta": 90.91}, "sites": [["Sr", "2e", 0.2346, 0.25, 0.2456], ["Zn", "2e", 0.2487, 0.25, 0.6377], ["Zn", "2e", 0.7874, 0.25, 0.9987], ["Sn", "2e", 0.2872, 0.25, 0.8698], ["Sn", "2e", 0.7458, 0.25, 0.5016]], "relaxed_in": "r²SCAN", "starting_structure": "a calculated one from the Materials Project"}, "ground_state": {"method": "r²SCAN", "program": "our DFT code", "energy_above_hull_meV_per_atom": 0, "magnetic_order": "none"}, "notes_on_the_results": {"notes": ["Within 1.5 eV of the Fermi level the density of states, per eV and atom and averaged over about 0.1 eV, is highest (0.64) at +1.20 eV. Within 1.5 eV of the Fermi level it is lowest (0.13) at −0.20 eV."]}, "run_times": {"this_property": ["Our DFT code, r²SCAN single point with density of states, 2 runs (10 atoms, 256 k-points, 1,176-point k-mesh for the density of states): 27 to 42 s each on 16 vCPUs (AMD EPYC).", "Of these, the runs added for the analysis of the shells used 7.2 vCPU-minutes.", "Of these, the runs added for the analysis of the Fermi level used 11 vCPU-minutes."]}}